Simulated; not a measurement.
{"formula": "Ba3SrCa2W2O12", "space_group": "P1", "property": "second-order optical susceptibility", "method": {"name": "r²SCAN perturbation theory to third order, for the electrons at low frequency with the ions held", "program": "The DFT code, with our own scripts for the figures over directions", "known_error": "In our tests on 17 crystals with gaps over 1.5 eV in r²SCAN, a main entry was typically 15% from the one measured with infrared light and at worst 3 times it, in NaNO₂, and small entries were far rougher."}, "notes": ["The response has local fields but no excitons, and keeps r²SCAN's own gap, which is about 3.5 eV on its k-mesh, though a mesh can miss the band edges.", "d is half of χ⁽²⁾, in Voigt's notation with x along a and y in the plane of a and b. Symmetry, and Kleinman's at low frequency, gives the entries that aren't listed, and all change sign in the inverted crystal.", "A powder's d is Kurtz and Perry's root mean square over orientations, which ignores phase matching. The largest d is a size, without its sign.", "Miller's ratio is the powder's d over the cube of the mean linear susceptibility.", "The values leave out spin–orbit coupling.", "The remaining notes are on the crystal's structure and ground state.", "In a wide-gap oxide of Ti, V, Nb, Ta, Mo or W, the gap in r²SCAN is typically 0 to 15% below the measured edge of absorption, by our tests."], "structure": {"cell": {"a": 5.899, "b": 5.933, "c": 10.186, "alpha": 73.31, "beta": 73.38, "gamma": 60.28}, "sites": [["Ba", "1a", 0, 0, 0], ["Ba", "1a", 0.2483, 0.2528, 0.2497], ["Ba", "1a", 0.5037, 0.498, 0.4997], ["Sr", "1a", 0.7371, 0.7574, 0.7556], ["Ca", "1a", 0.3742, 0.3765, 0.8724], ["Ca", "1a", 0.8753, 0.8751, 0.3777], ["W", "1a", 0.1252, 0.1252, 0.6278], ["W", "1a", 0.6261, 0.6258, 0.123], ["O", "1a", -0.0036, 0.455, 0.501], ["O", "1a", 0.0731, 0.9653, 0.5067], ["O", "1a", 0.1542, 0.3104, 0.745], ["O", "1a", 0.2762, 0.7945, 0.7516], ["O", "1a", 0.2724, 0.7233, 0.2272], ["O", "1a", 0.4852, 0.0343, 0.5312], ["O", "1a", 0.5022, 0.956, -0.0042], ["O", "1a", 0.5616, 0.4726, 1.0036], ["O", "1a", 0.6925, 0.7811, 0.2413], ["O", "1a", 0.7498, 0.2914, 0.2473], ["O", "1a", 0.7749, 0.1886, 0.7291], ["O", "1a", 0.9816, 0.5292, 0.0221]], "relaxed_in": "r²SCAN", "starting_structure": "a calculated one from the Materials Project"}, "values": {"powder_d_pm_per_V": 0.41, "largest_d_with_pump_and_harmonic_polarised_alike_pm_per_V": 0.66, "light_polarised_for_that_d": "at θ = 7° from z and φ = −40° from x", "d_pm_per_V": {"d33": -0.63, "d16": -0.37, "d32": 0.27, "d22": 0.24, "d31": 0.18, "d12": 0.18, "d11": -0.14, "d13": -0.1, "d23": 0.09, "d14": 0.05}, "refractive_indices_for_light_polarised": {"at θ = 50° from z and φ = 33° from x": 2.03, "at θ = 42° from z and φ = −171° from x": 2.031, "at θ = 78° from z and φ = −67° from x": 2.038}, "miller_ratio_pm_per_V": 0.013}, "ground_state": {"method": "r²SCAN", "program": "dft", "energy_above_hull_meV_per_atom": 8, "magnetic_order": "none"}, "run_times": {"this_property": ["r²SCAN DFPT Raman tensors and χ⁽²⁾ with their ground state (20 atoms, 18 k-points, 32-point k-mesh for the density and further k-points of its own for the field's response): 98 s on 16 vCPUs (AMD EPYC)."]}}